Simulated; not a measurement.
{"formula": "MgAl10O16", "space_group": "R3m", "property": "Pockels effect", "method": {"name": "r²SCAN perturbation theory for χ⁽²⁾, the Raman tensors, the Born charges and the vibrations at Γ, in a clamped cell at 0 K and at low optical frequency", "program": "The DFT code for the response and the vibrations for the crystal's structure, with our own scripts for combining those by Veithen, Gonze and Ghosez's formula", "known_error": "In our tests on ten bulk crystals with gaps over 1.5 eV in r²SCAN, a main entry was typically 16% from the measured one and 0.6 to 1.3 times it, but three or four times off against films of AlN and GaN, and other entries were rougher."}, "notes": ["r is in Voigt's notation, with x along a and z along c. Symmetry gives the entries that aren't listed, and all change sign in the inverted crystal.", "Each largest value is over all polarisations of the light and directions of the field. The field's sense, which isn't given, is the one that makes r positive, and its parts' signs follow that.", "A field E changes the refractive index n by −n³rE/2.", "The remaining notes are on the crystal's structure and ground state.", "The gap in r²SCAN is typically 20 to 30% too narrow, by our tests."], "values": {"largest_r_pm_per_V": 0.15, "largest_n3r_pm_per_V": 0.79, "largest_n3r_over_the_permittivity_along_the_field_pm_per_V": 0.09, "of_the_largest_r": {"light_polarised": "at θ = 55° from z and φ = −30° from x", "field": "at θ = 64° from z and φ = −30° from x", "electrons_part_pm_per_V": 0.07, "ions_part_pm_per_V": 0.09, "clamped_permittivity_along_the_field": 8.42}, "r_pm_per_V": {"r51": 0.09, "r33": 0.08, "r22": 0.08, "r13": 0.06}, "electrons_parts_pm_per_V": {"r51": 0.03, "r33": 0.02, "r22": 0.05, "r13": 0.03}, "ions_parts_pm_per_V": {"r51": 0.06, "r33": 0.06, "r22": 0.03, "r13": 0.03}, "refractive_indices_for_light_polarised": {"across c": 1.733, "along c": 1.721}}, "measured": ["Measured on MgAl10O16 (spinel, Fd-3m): refractive index 1.729 (at 589 nm, synthetic, MgO.5Al2O3).", "Measured on MgAl10O16 (spinel, Fd-3m): refractive index 1.729 (at 589 nm, synthetic)."], "structure": {"cell": {"a": 5.659, "c": 27.115}, "sites": [["Mg", "3a", 0, 0, 0.0002], ["Al", "3a", 0, 0, 0.1186], ["Al", "3a", 0, 0, 0.3121], ["Al", "3a", 0, 0, 0.5], ["Al", "3a", 0, 0, 0.6207], ["Al", "9b", 0.1613, 0.8387, 0.8894], ["Al", "9b", 0.168, 0.832, 0.3964], ["O", "3a", 0, 0, 0.1873], ["O", "3a", 0, 0, 0.4343], ["O", "3a", 0, 0, 0.6873], ["O", "3a", 0, 0, 0.9275], ["O", "9b", 0.1542, 0.8458, 0.2675], ["O", "9b", 0.1654, 0.8346, 0.7625], ["O", "9b", 0.1659, 0.8341, 0.5236], ["O", "9b", 0.1871, 0.8129, 0.0214]], "relaxed_in": "r²SCAN", "starting_structure": "a calculated one from the Materials Project"}, "ground_state": {"method": "r²SCAN", "program": "dft", "energy_above_hull_meV_per_atom": 30, "magnetic_order": "none"}, "notes_on_the_results": {"notes": ["The electrons' response keeps r²SCAN's own gap, which is about 5.6 eV on its k-mesh, though a mesh can miss the band edges. The cell is clamped, as above its acoustic resonances, so the part that a piezoelectric strain adds is left out.", "The product n³r is largest for about the same light and field as r.", "The ratio of n³r to the clamped permittivity along the field is largest for about the same light and field as r.", "The structure was relaxed with older ones."]}, "run_times": {"this_property": ["r²SCAN DFPT Γ-point phonons, permittivity and Born charges with their ground state (27 atoms, 32 k-points, further k-points of its own for the field's response): 79 s on 16 vCPUs (Intel Xeon).", "r²SCAN DFPT Raman tensors and χ⁽²⁾ with their ground state (27 atoms, 3×3×3 k-mesh, further k-points of its own for the field's response): 1.9 min on 16 vCPUs (Intel Xeon).", "Together these used 51 vCPU-minutes."]}}